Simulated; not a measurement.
{"formula": "Y3Sc3RuBi2", "space_group": "P-62m", "property": "orbital make-up of the electronic states", "method": {"name": "r²SCAN+rVV10, with Löwdin's projections of the states", "program": "our DFT code", "known_error": "In our tests on 61 crystals, our DFT code and VASP agreed within 0.05 eV on a centre and 1 point on a share nine times in ten, but another choice of orbitals often changes a share by 10 to 60% of itself, and typically moves a centre by 0.1 eV, or by 0.3 for an early metal's d and 0.7 for a metal's p."}, "notes": ["Our DFT code projects the states on free atoms' orbitals, made orthogonal by Löwdin's method, and our own script averages over energy, so counts and shares are approximate.", "A shell's centre is the mean energy of the middle 80% of its filled states, over all its element's atoms, and its marks are the means around their 10% and 90% points. Its count includes its share of the bonds, so a formally empty shell has one too.", "Energies are from the Fermi level, and states are counted down to −12 eV, or −17 for Y 4d, Sc 3d, Bi 6s and Bi 6p. A shell may have gaps between its marks, so its centre is a mean and needn't be a level. Weight in a distant band can pull a mark far out, and the centre too.", "Densities of states are of both spins, and are converged to about 5%, except beside narrow peaks and in dips. Those at the Fermi level are averaged over about 0.1 eV, so beside a steep edge they take in its tail.", "The rest of the states lies in shells that aren't named, such as most elements' outer s, or in no orbital, as between the atoms. Most metals' empty p shells aren't projected on, so their neighbours' counts and shares take in part of that weight.", "The d shells of Y and Sc are wide enough to take in part of the neighbours' states, so their weight in the filled states and at the Fermi level can be too high.", "These states are calculated without spin–orbit coupling, which would split Bi 6p."], "caution": "The crystal's structure or ground state is in some doubt; see the notes after the results.", "structure": {"cell": {"a": 7.941, "c": 4.179}, "sites": [["Y", "3f", 0.3922, 0, 0], ["Sc", "3g", 0.7767, 0, 0.5], ["Ru", "1a", 0, 0, 0], ["Bi", "2d", "1/3", "2/3", 0.5]], "relaxed_in": "r²SCAN+rVV10", "starting_structure": "a calculated one from the Open Quantum Materials Database"}, "values": {"filled_shells": {"Y 4d": {"electrons_per_atom": 2.1, "centre_eV": -1.93, "lower_mark_eV": -5.6, "upper_mark_eV": -0.3}, "Sc 3d": {"electrons_per_atom": 1.7, "centre_eV": -1.62, "lower_mark_eV": -3.3, "upper_mark_eV": -0.2}, "Ru 4d": {"electrons_per_atom": 7.5, "centre_eV": -2.35, "lower_mark_eV": -2.9, "upper_mark_eV": -2.0}, "Bi 6s": {"electrons_per_atom": 1.6, "centre_eV": -11.52, "lower_mark_eV": -11.8, "upper_mark_eV": -10.4}, "Bi 6p": {"electrons_per_atom": 3.9, "centre_eV": -3.13, "lower_mark_eV": -4.4, "upper_mark_eV": -1.6}}, "states_at_the_fermi_level_per_eV_per_atom": 0.78, "mean_states_per_eV_per_atom_in_ranges_from_the_fermi_level": {"−1.5 to 0 eV": 0.61, "−0.3 to 0 eV": 0.59, "0 to 0.3 eV": 1.12, "0 to 1.5 eV": 1.01}, "shares_at_the_fermi_level_percent": {"Y 4d": 41, "Sc 3d": 36, "Ru 4d": 9, "Bi 6p": 3, "the rest": 10}, "states_at_the_fermi_level_per_eV_per_atom_of_its_element": {"Y 4d": 0.96, "Sc 3d": 0.85, "Ru 4d": 0.66, "Bi 6s": 0.007, "Bi 6p": 0.1}}, "ground_state": {"method": "r²SCAN+rVV10", "program": "our DFT code", "energy_above_hull_meV_per_atom": 0, "magnetic_order": "ferromagnetic", "kind_of_order_is_decided_in_this_method": false}, "notes_on_the_results": {"notes": ["Within 1.5 eV of the Fermi level the density of states, per eV and atom and averaged over about 0.1 eV, is highest (1.48) at +1.45 eV. Within 1.5 eV of the Fermi level it is lowest (0.18) at the lower end of that range.", "The remaining notes are on the crystal's structure and ground state.", "The magnetic order is undecided, since no order with opposed spins was tried. DFT often gives a metal weak moments that the real one lacks, so this one's may not be real."]}, "run_times": {"this_property": ["Our DFT code, r²SCAN+rVV10 single point with density of states (9 atoms, 225 k-points, 1,600-point k-mesh for the density of states, spin-polarised): 68 s on 16 vCPUs (AMD EPYC)."]}}